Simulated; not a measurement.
{"formula": "Zr3TiC2Se2", "space_group": "P3m1", "property": "plasma frequency and Fermi velocity", "method": {"name": "r²SCAN", "program": "The DFT code and BoltzTraP2 26.3.1", "known_error": "In our tests on 28 metals, its plasma frequencies missed the measured ones by 13% in the median and were mostly too high, most of all in the magnets Fe and FeSn, at 1.7 and 2.6 times the measured."}, "notes": ["BoltzTraP2 interpolated the bands from 182 irreducible k-points. The sums over the Fermi surface are at 300 K, without spin–orbit coupling. The plasma frequency is Drude's, unscreened. All electrons are taken to have one mean free path λ, which isn't calculated. Correlations that make electrons heavier are left out."], "values": {"plasma_frequency_eV": 2.51, "rms_fermi_velocity_1e5_m_per_s": 4.41, "resistivity_times_mean_free_path_1e-16_ohm_m2": 40.0, "lowest_plasma_frequency_eV": 1.96, "highest_plasma_frequency_eV": 2.75, "resistivity_times_mean_free_path_along_best_axis_1e-16_ohm_m2": 33.8, "resistivity_times_mean_free_path_along_worst_axis_1e-16_ohm_m2": 63.0}, "structure": {"cell": {"a": 3.434, "c": 12.335}, "sites": [["Zr", "1a", 0, 0, 0], ["Zr", "1a", 0, 0, 0.3173], ["Zr", "1b", "1/3", "2/3", 0.515], ["Ti", "1b", "1/3", "2/3", 0.8174], ["C", "1c", "2/3", "1/3", 0.416], ["C", "1c", "2/3", "1/3", 0.9013], ["Se", "1a", 0, 0, 0.6732], ["Se", "1b", "1/3", "2/3", 0.159]], "relaxed_in": "r²SCAN", "starting_structure": "a calculated one from the Open Quantum Materials Database"}, "ground_state": {"method": "r²SCAN", "program": "dft", "energy_above_hull_meV_per_atom": 20, "magnetic_order": "none"}, "notes_on_the_results": {"notes": ["The plasma frequency is 2.75 eV in the ab plane and 1.96 along c, with a root mean square of 2.51. On their own k-mesh, these sums have 0.20 states per eV and atom at the Fermi level.", "The resistivity times λ is 33.8 × 10⁻¹⁶ Ω m² in the ab plane and 63.0 along c, with a harmonic mean of 40.0."]}, "run_times": {"this_property": ["r²SCAN single point with band energies (8 atoms, 450 k-points, bands at 88 k-points): 26 s on 4 vCPUs (AMD EPYC).", "r²SCAN single point with band energies, 2 runs (8 atoms, 450 k-points): 10 s (bands at 182 k-points) and 20 s (bands at 320 k-points) on 16 vCPUs (AMD EPYC).", "BoltzTraP2, band interpolation and Boltzmann transport, 2 runs (8 atoms, 5 bands): 5 s (182 irreducible k-points) and 6 s (88 irreducible k-points) on 4 vCPUs (AMD EPYC).", "Together these used 10 vCPU-minutes."]}}